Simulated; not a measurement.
{"title": "F* + H* → HF(g), at neighbouring atoms of two dimers in one row (Ge–F and Ge–H) on Ge(001)-2×1", "sort": "recombinative desorption", "process": "epitaxy on Ge from the vapour, or its doping, pretreatment or contamination", "equation": "F* + H* → HF(g)", "surface": "Ge(001)-2×1: rows of dimers, eight to a cell. It is clean but for the reacting site. The site is neighbouring atoms of two dimers in one row (Ge and Ge), of which the first bears F and the second H. In the equation, * marks a group on the surface.", "series": [{"series": "recombinative desorption, as the reaction changes (crystal: Ge; face: (001)-2×1; cover of the other sites: none; site: neighbouring atoms of two dimers in one row)", "what_changes": "the reaction", "here": "F* + H* → HF(g), at neighbouring atoms of two dimers in one row (Ge–F and Ge–H)"}, {"series": "recombinative desorption, as the crystal changes (reaction: F* + H* → HF(g); face: (001)-2×1; cover of the other sites: none; site: neighbouring atoms of two dimers in one row)", "what_changes": "the crystal", "here": "Ge, at neighbouring atoms of two dimers in one row (Ge–F and Ge–H)"}, {"series": "recombinative desorption, as the site changes (reaction: F* + H* → HF(g); crystal: Ge; face: (001)-2×1; cover of the other sites: none)", "what_changes": "the site", "here": "at neighbouring atoms of two dimers in one row (Ge–F and Ge–H)"}, {"series": "recombinative desorption, as the cover of the other sites changes (reaction: F* + H* → HF(g); crystal: Ge; face: (001)-2×1; at neighbouring atoms of two dimers in one row (Ge–F and Ge–H))", "what_changes": "the cover of the other sites", "here": "none"}, {"series": "recombinative desorption, as the site's atoms change (reaction: F* + H* → HF(g); crystal: Ge; face: (001)-2×1; cover of the other sites: none; site: neighbouring atoms of two dimers in one row)", "what_changes": "the site's atoms", "here": "at neighbouring atoms of two dimers in one row (Ge–F and Ge–H)"}], "method": {"slab": "The slab has 7 atomic layers, and was built at the bulk's r²SCAN+rVV10 lattice constants. Its lowest two layers are held, as is the underside's ending of H. The top's reconstruction and cover were chosen, and weren't tested against others. For this record DFT relaxed all but the 64 held atoms of the slab's 146 (Ge₁₁₂H₃₃F), in a periodic cell of 16.00 by 16.00 Å at 90° (2.56 nm²) that is 25 Å high.", "dft": "Plane-wave PAW DFT in our DFT code, with a cutoff of 570 eV (around which the plane waves fade out), the single k-point (0.25, 0.25), Gaussian smearing of 0.02 eV and a dipole correction. Each gas is one molecule in a box, at the same cutoff. Structures were converged on r²SCAN+rVV10's own forces, to 0.03 eV/Å unless a doubt says otherwise, by our optimiser, in which a learned potential only chooses the next point. Each energy is then a single point with a search for lower electronic states, magnetic ones included. The values in HSE06-D3(BJ), rev-vdW-DF2 and RPBE are such single points on r²SCAN+rVV10's structures, and not those methods' own minima or saddles. RPBE has no dispersion term, so can put a state that dispersion binds, as it does a large adsorbed molecule, far too high.", "search": "Paths were searched with the potential PET-MAD (PET-MAD-S 1.6, learned from r²SCAN without spin), with D3(BJ) added. From 1 choice of reacting atoms it relaxed 95 poses with the bonds half made, tried to climb from 1 of them to saddles, and drove the bonds from 10 other starts, and found 11 paths, repeats included. 2 of the lowest paths were then tried in DFT. The record gives one that runs downhill from the gas if there is one, and otherwise the lowest, preferring those without side reactions. Each saddle has a negative curvature in DFT, and was followed down on both sides. A lower path, or another reaction altogether, may exist.", "zero_point_terms": "They are harmonic, from the vibrations of 9 atoms at and around the reacting bonds, with all the others held. Each is for r²SCAN+rVV10's own states, and needn't suit a method whose value is between others."}, "known_errors": ["This sort of step missed our check against measurements. Against 6 measured barriers to the desorption of H₂ from Si, Ge and diamond, and of HCl and HBr from Ge, with zero-point terms added and the lowest of our mechanisms for each, r²SCAN+rVV10 was off by 0.33 eV on average (15% of their mean size), and too high in 4. On the same structures the error was 0.34 eV (15%) in HSE06-D3(BJ), 0.43 eV (19%) in rev-vdW-DF2, 0.49 eV (21%) in RPBE. Of 8 differences over 0.3 eV between those cases, r²SCAN+rVV10 had the right sign in 8, and was off by 0.63 eV (39%) on average. Most of the references rest on desorption peaks with an assumed prefactor, and are uncertain by about 15%. The largest misses, on diamond, are each for one mechanism. ", "In 94 random steps of this kind, a second search with two to four times the tries found a path more than 0.1 eV lower, or one with no barrier, in 6, where barriers averaged 1.0 eV. Six slower ones hadn't ended, and neither search can find a mechanism that wasn't among its routes.", "On our structures, mostly of non-metals, VASP's single points repeated 133 of r²SCAN+rVV10's barriers to 0.008 eV on average (1% of their mean size), and 159 reaction energies to 0.012 eV (1%). A finer k-mesh moved such values by under 0.01 eV on average (under 1%), and by 0.17 eV at most.", "Energies are electronic ones, extrapolated to no smearing, with no zero-point, thermal or entropy terms and no spin–orbit coupling. They hold for this slab and coverage, and the slab's size wasn't varied for this case."], "reacting_bonds": {"site_and_mechanism": "the two groups join and leave", "bonds_to_form": ["F145–H146"], "bonds_to_break": ["Ge15–H146"], "bonds_free_to_break_or_stay": ["Ge11–F145"]}, "outcome": "One saddle was found on the path.", "values": [{"quantity": "barrier", "definition": "The energy of the saddle less that of the surface before the step. The path itself starts 0.04 eV above the latter, and no barrier between those two was calculated.", "eV": {"r²SCAN+rVV10": 1.67, "HSE06-D3(BJ)": 1.73, "rev-vdW-DF2": 1.39, "RPBE": 1.47}, "agreement": "The slab's 3 methods with dispersion span 0.34 eV, or 20% of r²SCAN+rVV10's value.", "zero_point_term_to_add_eV": {"r²SCAN+rVV10": -0.09}}, {"quantity": "reverse barrier", "definition": "The energy of the saddle less that of the path's end.", "eV": {"r²SCAN+rVV10": 0.4, "HSE06-D3(BJ)": 0.62, "rev-vdW-DF2": 0.43, "RPBE": 0.55}, "agreement": "The slab's 3 methods with dispersion span 0.22 eV, or 55% of r²SCAN+rVV10's value.", "zero_point_term_to_add_eV": {"r²SCAN+rVV10": -0.13}}, {"quantity": "reaction energy", "definition": "The energy of the products apart less that of the surface before the step. It's negative where the step releases energy. The surface after is the lowest of 3 relaxed forms.", "eV": {"r²SCAN+rVV10": 1.4, "HSE06-D3(BJ)": 1.17, "rev-vdW-DF2": 1.05, "RPBE": 0.82}, "agreement": "The slab's 3 methods with dispersion agree on the sign, and span 0.35 eV, or 25% of r²SCAN+rVV10's value. RPBE, without dispersion, has the same sign as r²SCAN+rVV10.", "zero_point_term_to_add_eV": {"r²SCAN+rVV10": -0.01}}, {"quantity": "reaction energy before anything leaves", "definition": "The energy of the path's end less that of the surface before the step.", "eV": {"r²SCAN+rVV10": 1.26, "HSE06-D3(BJ)": 1.11, "rev-vdW-DF2": 0.96, "RPBE": 0.92}, "agreement": "The slab's 3 methods with dispersion agree on the sign, and span 0.30 eV, or 24% of r²SCAN+rVV10's value. RPBE, without dispersion, has the same sign as r²SCAN+rVV10.", "zero_point_term_to_add_eV": {"r²SCAN+rVV10": 0.04}}, {"quantity": "desorption energy of what leaves", "definition": "The energy of the products apart less that of the path's end. It includes the surface's relaxation afterwards, and no barrier to it was searched for.", "eV": {"r²SCAN+rVV10": 0.14, "HSE06-D3(BJ)": 0.06, "rev-vdW-DF2": 0.09, "RPBE": -0.11}, "agreement": "The slab's 3 methods with dispersion agree on the sign, and span 0.08 eV, or 57% of r²SCAN+rVV10's value. RPBE, without dispersion, has the opposite sign to r²SCAN+rVV10.", "zero_point_term_to_add_eV": {"r²SCAN+rVV10": -0.05}}], "rate_constants": {"about": "log₁₀ of rates in s⁻¹ over one saddle at one site, by harmonic transition-state theory. Each takes its method's energies, and r²SCAN+rVV10's quantum vibrations of the atoms that the zero-point terms cover, with those under 50 cm⁻¹ raised to that. The spread is that of the methods with dispersion. It isn't the whole error, since tunnelling, other paths, anharmonic motion and the other atoms' entropy are left out. None is given where a barrier is too low for the theory, or from a molecule that the method binds by under 3kT. They haven't been checked against measurements, and aren't rates of growth or etching.", "tables": [{"of": "From the surface before the step over the saddle.", "rates": [{"celsius": 300, "log10_per_second": {"r²SCAN+rVV10": -1.1, "HSE06-D3(BJ)": -1.7, "rev-vdW-DF2": 1.4, "RPBE": 0.6}, "spread_in_decades": 3.1}, {"celsius": 400, "log10_per_second": {"r²SCAN+rVV10": 1.0, "HSE06-D3(BJ)": 0.5, "rev-vdW-DF2": 3.1, "RPBE": 2.5}, "spread_in_decades": 2.6}, {"celsius": 500, "log10_per_second": {"r²SCAN+rVV10": 2.6, "HSE06-D3(BJ)": 2.2, "rev-vdW-DF2": 4.4, "RPBE": 3.8}, "spread_in_decades": 2.2}]}]}, "states": {"about": "All of these are r²SCAN+rVV10's, unless a key names another method. An atom's number is its place in the cell, and a bonded neighbour is any atom within about 1.3 times the sum of the covalent radii, which at a saddle can be a mere contact. Energies count from the surface before the step, with any arriving gas far away. An imaginary wavenumber is from DFT's curvature along a direction that the optimiser's model gave, so its size is a lower limit. Stiff vibrations are the harmonic ones above 1300 cm⁻¹, of the atoms around the reacting bonds alone. Bader's charges are left out where their basins were doubtful, and on a slab with covalent bonds between like atoms, where their signs can mislead. Löwdin's are on another scale, and are too positive by the electrons that their orbitals miss, as their mean shows. A slab's gap and edges are those of the whole thin slab at its k-points, surface states and underside included, so they aren't the material's own. Those points omit Γ, so they can overstate even the slab's gap, and serve only to compare states. Where a molecule has no bound empty level, its LUMO is a state of its box. The dipole is the whole cell's, and is positive where its positive end is on top.", "in_order": [{"state": "the surface before the step", "is": "a minimum", "energy_eV": 0.0, "lengths_Å": {"F145–H146": 4.08, "Ge15–H146": 1.54, "Ge11–F145": 1.76}, "stiff_vibrations_per_cm": [2038], "bonded_neighbours_Å": {"Ge11": "F145 1.76, Ge27 2.45, Ge23 2.45, Ge12 2.51", "Ge15": "H146 1.54, Ge27 2.45, Ge31 2.46, Ge16 2.58", "F145": "Ge11 1.76", "H146": "Ge15 1.54"}, "loewdin_charges_e": {"Ge11": 0.59, "Ge15": 0.08, "F145": -0.48, "H146": -0.02, "mean of all atoms": 0.03}, "gap_eV": {"r²SCAN+rVV10": 0.72, "HSE06-D3(BJ)": 1.05}, "band_edges_from_the_vacuum_eV": {"r²SCAN+rVV10": {"highest_filled": -5.29, "lowest_empty": -4.56}, "HSE06-D3(BJ)": {"highest_filled": -5.38, "lowest_empty": -4.33}}, "dipole_e_Å": -0.33}, {"state": "the path's start", "is": "a minimum", "energy_eV": 0.04, "lengths_Å": {"F145–H146": 4.07, "Ge15–H146": 1.54, "Ge11–F145": 1.77}}, {"state": "the saddle", "is": "a saddle", "energy_eV": 1.67, "lengths_Å": {"F145–H146": 1.25, "Ge15–H146": 1.82, "Ge11–F145": 2.02}, "angles_deg": {"Ge15–H146–F145": 156, "Ge11–F145–H146": 107}, "imaginary_wavenumber_per_cm": 1103, "bonded_neighbours_Å": {"Ge11": "F145 2.02, Ge27 2.46, Ge23 2.52, Ge12 2.55", "Ge15": "H146 1.82, Ge27 2.48, Ge16 2.49, Ge31 2.52", "F145": "H146 1.25, Ge11 2.02", "H146": "F145 1.25, Ge15 1.82"}, "loewdin_charges_e": {"Ge11": 0.42, "Ge15": -0.12, "F145": -0.42, "H146": 0.26, "mean of all atoms": 0.03}, "gap_eV": {"r²SCAN+rVV10": 0.69, "HSE06-D3(BJ)": 1.03}, "dipole_e_Å": -0.19}, {"state": "the path's end", "is": "a minimum", "energy_eV": 1.26, "lengths_Å": {"F145–H146": 0.94, "Ge15–H146": 2.54, "Ge11–F145": 2.69}, "stiff_vibrations_per_cm": [3611], "bonded_neighbours_Å": {"Ge11": "Ge23 2.45, Ge27 2.46, Ge12 2.52", "Ge15": "Ge16 2.49, Ge27 2.52, Ge31 2.52", "F145": "H146 0.94", "H146": "F145 0.94"}, "loewdin_charges_e": {"Ge11": 0.28, "Ge15": -0.18, "F145": -0.43, "H146": 0.48, "mean of all atoms": 0.03}, "gap_eV": {"r²SCAN+rVV10": 0.69, "HSE06-D3(BJ)": 1.04}, "dipole_e_Å": -0.2}, {"state": "the surface after the step", "is": "a minimum", "bonded_neighbours_Å": {"Ge11": "Ge27 2.44, Ge23 2.44, Ge12 2.53", "Ge15": "Ge27 2.53, Ge31 2.53, Ge16 2.53"}, "loewdin_charges_e": {"Ge11": 0.2, "Ge15": -0.09, "mean of all atoms": 0.03}, "gap_eV": {"r²SCAN+rVV10": 0.72, "HSE06-D3(BJ)": 1.07}, "band_edges_from_the_vacuum_eV": {"r²SCAN+rVV10": {"highest_filled": -5.14, "lowest_empty": -4.41}, "HSE06-D3(BJ)": {"highest_filled": -5.23, "lowest_empty": -4.15}}, "dipole_e_Å": -0.1}, {"state": "the leaving gas", "is": "a molecule of HF", "lengths_Å": {"F145–H146": 0.92}, "stiff_vibrations_per_cm": [4095], "bonded_neighbours_Å": {"F145": "H146 0.92", "H146": "F145 0.92"}, "loewdin_charges_e": {"F145": -0.46, "H146": 0.53, "mean of all atoms": 0.04}, "homo_lumo_gap_eV": {"r²SCAN+rVV10": 9.73, "HSE06-D3(BJ)": 10.74}}]}, "structures": {"about": "Positions in Å of the reacting groups and the atoms that hold them, with the vacuum along +z. The slab is periodic in its plane, so two bonded atoms may be printed a cell apart. The minima and saddles are r²SCAN+rVV10's.", "the path's start": "Ge11 8.94 7.98 15.35; Ge12 11.47 7.93 15.78; Ge15 8.64 12.02 15.27; Ge16 11.12 11.89 14.90; Ge23 8.09 6.03 14.09; Ge27 8.06 9.95 14.11; Ge31 8.09 14.11 14.11; F145 8.13 7.97 16.91; H146 8.39 12.02 16.78", "the saddle": "Ge11 9.01 8.23 15.16; Ge12 11.48 8.01 15.78; Ge15 8.59 11.88 15.49; Ge16 11.00 11.91 14.88; Ge23 8.03 6.10 14.23; Ge27 8.15 10.11 13.82; Ge31 8.08 14.01 14.24; F145 8.34 9.19 16.80; H146 8.37 10.42 16.55", "the path's end": "Ge11 9.05 8.06 14.97; Ge12 11.45 7.97 15.76; Ge15 8.57 12.00 15.66; Ge16 10.95 11.93 14.91; Ge23 8.04 6.00 14.12; Ge27 8.11 10.13 14.05; Ge31 8.12 14.00 14.19; F145 8.11 9.03 17.30; H146 8.16 9.95 17.10"}, "run_times": ["relaxations with the learned potential PET-MAD and D3(BJ) (146 atoms): 57 s on 8 vCPUs (AMD EPYC).", "r²SCAN+rVV10 relaxation in our DFT code, with the learned potential PET-MAD choosing the steps, 9 runs (144 to 148 atoms): 118 to 1,577 s each on 16 vCPUs (AMD EPYC, Intel Xeon).", "r²SCAN+rVV10 single point in our DFT code, with a search for lower electronic states, 11 runs (144 to 146 atoms): 239 to 1,329 s each on 16 vCPUs (AMD EPYC, AMD EPYC 9755, Intel Xeon).", "search for the step's paths with the learned potential PET-MAD and D3(BJ) (146 atoms): 666 s on 16 vCPUs (AMD EPYC).", "r²SCAN+rVV10 search for saddles and their ends in our DFT code, with the learned potential PET-MAD choosing the steps (146 atoms): 3,118 s on 16 vCPUs (AMD EPYC).", "r²SCAN+rVV10 relaxation of a molecule in our DFT code, with the learned potential PET-MAD choosing the steps (2 atoms): 16 s on 8 vCPUs (AMD EPYC).", "r²SCAN+rVV10 single point of a molecule in our DFT code, with a search for lower electronic states (2 atoms): 19 s on 8 vCPUs (AMD EPYC 9755).", "rev-vdW-DF2 single point of a molecule in our DFT code, with a search for lower electronic states (2 atoms): 11 s on 8 vCPUs (AMD EPYC).", "RPBE single point of a molecule in our DFT code, with a search for lower electronic states (2 atoms): 6 s on 8 vCPUs (AMD EPYC).", "HSE06-D3(BJ) single point of a molecule in our DFT code, with a search for lower electronic states (2 atoms): 11 s on 8 vCPUs (AMD EPYC 9755).", "rev-vdW-DF2 single point in our DFT code, with a search for lower electronic states (146 atoms): 307 s on 16 vCPUs (Intel Xeon 6975P-C).", "RPBE single point in our DFT code, with a search for lower electronic states (146 atoms): 182 s on 16 vCPUs (AMD EPYC).", "HSE06-D3(BJ) single point in our DFT code, with a search for lower electronic states (146 atoms): 44 s on one H100.", "rev-vdW-DF2 single points on 3 structures in our DFT code, with a search for lower electronic states (146 atoms): 768 s on 16 vCPUs (Intel Xeon 6975P-C).", "RPBE single points on 3 structures in our DFT code, with a search for lower electronic states (146 atoms): 733 s on 16 vCPUs (Intel Xeon 6975P-C).", "HSE06-D3(BJ) single points on 3 structures in our DFT code, with a search for lower electronic states (146 atoms): 127 s on one H100.", "r²SCAN+rVV10 force constants by finite differences in our DFT code, 4 runs (144 to 146 atoms): 1,407 to 4,242 s each on 16 vCPUs (AMD EPYC, Intel Xeon).", "r²SCAN+rVV10 force constants by finite differences in our DFT code (2 atoms): 28 s on 8 vCPUs (AMD EPYC)."]}